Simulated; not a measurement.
{"formula": "YH2", "space_group": "Fm-3m", "property": "relaxed structure and ground state", "method": {"name": "PBE0", "program": "dft", "in_general": "The crystal is relaxed with density functional theory in a plane-wave PAW code, using PBE0, a hybrid functional with a quarter of exact exchange, with spin. DFT starts from a learned potential's guess (PET-MAD or PET-OMat) where that lies near the starting structure, and from the starting structure too where the guess goes far. A few collinear magnetic orders are tried wherever a moment survives, and the relaxation keeps the starting symmetry unless such an order lowers it. All this is at 0 K, for perfectly ordered crystals, without zero-point energy, spin–orbit coupling, a Hubbard U or long-range dispersion forces. Here r²SCAN relaxes each crystal first and searches its magnetic orders. PBE0 then relaxes it again on a coarser k-mesh, and its energy is corrected to the usual mesh by the change that r²SCAN shows between the two. In HSE06, where we tested it, that leaves an error of about 2 meV per atom in an insulator, and up to 20 in a metal. Where both functionals give a crystal no moments and a gap of over 0.15 eV, and r²SCAN shows that the coarser mesh displaces its structure, that is corrected in the same way."}, "notes": ["PBE0 began from r²SCAN's result, and ran on a coarser k-mesh. Its energy is corrected to the usual mesh by the change that r²SCAN shows between the two, which in a metal leaves it uncertain by 5 to 20 meV per atom."], "values": {"volume_Å3_per_atom": 11.65, "density_g_per_cm3": 4.32, "formation_energy_eV_per_atom": -0.782, "band_gap_eV": 0.0, "magnetic_order": "none"}, "structure": {"cell": {"a": 5.19}, "sites": [["Y", "4a", 0, 0, 0], ["H", "8c", 0.25, 0.25, 0.25]], "relaxed_in": "PBE0", "starting_structure": "a measured one from the Crystallography Open Database", "before_relaxation": {"space_group": "Fm-3m", "cell": {"a": 5.199}, "sites": [["Y", "4a", 0, 0, 0], ["H", "8c", 0.25, 0.25, 0.25]]}}, "measured": ["Measured at an unlisted temperature: a = 5.199 Å (Wyckoff, Crystal Structures, volume 1, 1963; COD 9009050). The relaxed volume is 0.5% smaller."], "notes_on_the_results": {"notes": ["Relaxed YH₂: space group Fm-3m, 3 atoms in the primitive cell, 11.65 Å³ per atom, 4.32 g/cm³", "Neighbours: Y has 8 H at 2.25 Å and 12 Y at 3.67 Å [YH₈ cube]. H has 4 Y at 2.25 Å.", "Formation energy: −0.782 eV per atom, from hcp Y (space group P6_3/mmc, ferromagnetic in the lowest state that our search found in PBE0, unlike the real metal) and H₂ molecules.", "Magnetism: no moments. No lower state with moments came from a search in r²SCAN.", "r²SCAN had relaxed the crystal to 11.73 Å³ per atom.", "Band gap (PBE0): none, so it is a metal."]}, "run_times": {"this_calculation": ["The learned potential PET-MAD, first guess at the structure, which DFT may not use (3 atoms): 15 s on 4 vCPUs (Intel Xeon).", "r²SCAN single point, 6 runs (3 atoms): from 3 s (1,024 k-points, light settings) to 8 s (6×6×6 k-mesh, spin-polarised) on 4 vCPUs, summing to 30 s.", "r²SCAN relaxation, 2 runs (3 atoms, 4 steps): 7 s (18×18×18 k-mesh) and 9 s (1,024 k-points) on 4 vCPUs (Intel Xeon).", "r²SCAN relaxation (3 atoms, 18×18×18 k-mesh, spin-polarised, 4 steps): 13 s on 16 vCPUs (Intel Xeon).", "PBE0 relaxation (3 atoms, 9×9×9 k-mesh, 4 steps): 41 s on 16 vCPUs (AMD EPYC).", "Together these used 18 vCPU-minutes."]}}